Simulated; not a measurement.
{"material": "amorphous SiO₂/largely crystalline HfO₂ with an oxide layer of 50% Dy and 50% Sn", "family": "dipole layers between amorphous silica and largely crystalline hafnia", "design": {"dopant": "Sn", "codopant": "Dy", "share": 50}, "added_cations_1e14_per_cm2": {"Dy": 3.63, "Sn": 3.63}, "method": "Learned potentials made this structure. NEP89 quenched the two films, and PET-MAD relaxed them, and then, with every mass set to 25 u, melted the middle of the stack at 5000 K, held it at 3200 K for 4.5 ps, cooled it to 1400 K in 9 ps and then to 100 K, and relaxed it. r²SCAN in our DFT code at 500 eV (PAW, Γ point, dipole correction) then relaxed it for up to 12 steps, towards 0.12 eV/Å. Atoms tagged 0 stayed where the potentials put them, and those tagged 2 moved as one body. The undoped stacks' and crystalline oxides' values were calculated beforehand in our DFT code, with the same PAW files. A threshold shift is the vacuum step of a blank, which is the same stack with a layer of HfO₂, less this stack's. The learned potential is poor for open 4f shells, so it melted Y in place of Dy, and only the DFT relaxation tells the two apart. There Dy is trivalent, with its 4f electrons held in the core, so their levels are left out of the gap.", "check_against_measurements": "This method missed its check: for six elements, differences between mean shifts were 0.32 V off, where 0.25 was allowed and predicting no change gives 0.44. That supports a large change's direction, and not its size. The other quantities are unchecked. Measured with Dy alone, in other stacks: about −0.25 V from a 1 nm cap, of which an unknown share reached the interface (Van Elshocht et al., Journal of Vacuum Science and Technology B 27, 209, 2009). No measured shift was compared for Sn.", "limits": "There is no silicon channel, gate metal or fixed charge, and the layer was put at the interface by hand. The potentials have no explicit long-range electrostatics. PET-MAD's energies favour large dipoles more than r²SCAN's do, so it probably exaggerates differences between layers. The slab's free faces can set its gap. The melt's height is fixed by an assumed volume for each oxide, which the added thickness mostly repeats.", "note": "This is one small glass. Its step scatters from glass to glass by 0.6 to 1.2 V, depending on the layer, so only the mean of many is a prediction. A state's shares are as our DFT code divides it among the atoms, and another division would give other shares.", "caution": "Some of these results are doubtful; see the notes after them.", "zero_of_the_shifts": "The blank only adds HfO₂ to HfO₂, which should shift nothing, yet its vacuum step lies 0.26 ± 0.05 V from that of the stack with no layer, for an unknown cause. So the zero of these shifts is unsure by about that much, and those from the blank were mostly more negative than the measured ones. This layer's mean shift is negative from the blank and positive from the stack with no layer, so the calculation doesn't show which way it moves a threshold.", "threshold_shift_of_all_cells_V": {"mean": -0.231, "standard_error": 0.069, "cells": 121, "mean_from_the_stack_with_no_layer": 0.03}, "r2SCAN": {"vacuum_step_hafnia_less_silica_eV": -1.236, "slab_gap_eV": 2.905, "highest_filled_state_shares": {"O": 0.95, "Si": 0.01, "Hf": 0.03, "Dy": 0.01, "Sn": 0.0}, "lowest_empty_state_shares": {"O": 0.56, "Si": 0.01, "Hf": 0.07, "Dy": 0.02, "Sn": 0.35}, "threshold_shift_V": -0.439, "largest_force_left_eV_per_angstrom": 0.1, "dopants": {"Dy": {"effective_coordination_number": 4.9, "oxygen_bond_angstrom": 2.257, "share_of_its_oxygens_on_Si": 0.5, "share_of_its_oxygens_on_Hf": 0.5}, "Sn": {"effective_coordination_number": 4.98, "oxygen_bond_angstrom": 2.035, "share_of_its_oxygens_on_Si": 0.11, "share_of_its_oxygens_on_Hf": 0.78}}, "Si_O_Si_bridges": 42, "oxygens_on_one_Si": 12, "O_O_bonds": 0}, "structure_from_the_learned_potentials": {"cell_angstrom": [10.5, 10.5, 29.0], "elements": "O O O Si O O O Si Si Si O O O O Si O O O O O O O O O O Si Si O O O Si Si O Si O O Si O O O Si Si Si O Si O O Si O O O O O O O O Si O Si O O Si Si O Si O Si Si O Si O O O Hf O O Hf O O Hf O O O Hf O O Hf Hf Hf O O Hf Hf O O O Hf Hf O O O O O O O Hf O Hf Hf Hf O O O O O O O Hf O O Hf O O Hf O Hf O O O Hf Hf O Hf O O O O O O O O Hf Hf O O Dy Dy O O Sn O Sn Sn Dy O O O Dy O O O Sn O O O O", "tags": "1001110110101101100000101001101011100010000010100111001000101100001101112212211111121222211122112122221221111212122211112211211111112121122221211111111111111111111111", "positions_angstrom": [[1.636, 8.075, 11.746], [8.244, 7.063, 5.019], [1.873, 1.411, 6.838], [2.269, 4.643, 10.637], [9.856, 9.87, 17.074], [2.48, 6.062, 9.884], [1.326, 9.439, 7.108], [7.268, 6.604, 10.701], [10.314, 2.878, 9.441], [7.905, 9.722, 8.315], [7.513, 4.058, 14.1], [9.821, 8.393, 6.297], [8.756, 7.05, 11.179], [1.202, 3.604, 9.963], [4.308, 3.884, 6.228], [10.027, 7.641, 18.29], [5.935, 2.501, 9.739], [9.495, 9.501, 8.644], [7.973, 9.884, 5.104], [5.726, 4.216, 5.504], [7.394, 2.097, 5.372], [3.8, 10.243, 7.333], [7.634, 3.447, 16.841], [7.485, 3.846, 7.421], [7.366, 5.821, 9.259], [7.238, 3.66, 5.808], [0.405, 1.994, 6.588], [9.947, 1.686, 10.448], [6.956, 5.516, 11.971], [1.698, 5.361, 7.574], [6.535, 1.118, 10.456], [2.68, 9.256, 7.955], [3.737, 3.921, 10.449], [2.661, 9.242, 11.198], [7.618, 1.652, 11.525], [7.784, 0.582, 7.434], [1.443, 4.853, 6.044], [3.001, 4.612, 5.533], [5.308, 5.473, 14.175], [8.394, 4.509, 5.029], [8.338, 4.94, 8.279], [3.43, 1.327, 7.228], [1.965, 6.646, 8.514], [0.536, 7.417, 8.57], [1.565, 6.819, 12.803], [4.382, 4.26, 7.832], [9.291, 4.162, 9.366], [0.031, 8.687, 7.7], [7.431, 8.528, 7.276], [2.501, 9.48, 9.578], [8.248, 1.692, 14.914], [1.633, 5.297, 12.036], [0.649, 3.451, 5.951], [0.347, 5.81, 5.24], [7.236, 10.319, 9.647], [4.195, 2.248, 6.14], [9.213, 5.822, 5.556], [9.158, 5.789, 7.182], [6.777, 5.497, 13.666], [9.852, 1.128, 5.708], [6.78, 9.026, 12.68], [7.332, 2.948, 15.31], [8.248, 0.815, 5.88], [3.086, 7.684, 7.895], [8.273, 8.459, 5.861], [10.147, 2.132, 7.983], [5.668, 9.063, 11.538], [4.536, 3.229, 9.192], [3.798, 1.894, 8.7], [9.218, 1.726, 11.93], [4.092, 8.667, 11.705], [6.206, 7.821, 10.517], [9.142, 0.995, 21.705], [5.218, 9.832, 22.406], [7.252, 7.581, 17.465], [3.944, 2.689, 23.603], [5.417, 6.152, 22.093], [7.863, 9.329, 19.436], [9.452, 7.906, 21.246], [3.792, 4.092, 19.514], [1.858, 0.669, 18.052], [4.8, 8.088, 18.07], [2.201, 9.229, 16.308], [2.838, 7.715, 23.35], [9.311, 9.132, 14.759], [1.05, 4.365, 21.91], [5.311, 2.619, 22.063], [7.771, 0.952, 23.241], [0.38, 6.362, 21.893], [7.669, 2.312, 19.175], [10.252, 2.356, 19.634], [1.134, 2.745, 18.037], [2.597, 4.368, 23.212], [3.398, 9.67, 23.798], [8.913, 3.774, 21.428], [7.107, 6.948, 21.052], [10.479, 2.563, 22.17], [3.476, 7.823, 19.704], [6.017, 8.101, 22.895], [6.866, 5.94, 23.59], [3.804, 4.272, 21.567], [6.332, 4.338, 21.686], [9.686, 3.136, 12.536], [8.732, 9.474, 23.203], [1.143, 8.31, 22.44], [9.812, 0.543, 15.272], [2.446, 2.494, 19.708], [9.028, 0.781, 18.591], [8.833, 3.976, 19.358], [7.992, 7.574, 22.764], [2.261, 4.585, 18.332], [9.14, 2.622, 23.723], [2.225, 0.172, 11.818], [1.466, 2.698, 23.775], [1.568, 6.124, 23.654], [1.122, 0.706, 22.235], [4.693, 6.042, 19.741], [8.368, 7.292, 19.466], [9.836, 5.754, 20.049], [5.111, 4.177, 17.878], [10.229, 9.802, 21.642], [3.871, 7.742, 21.692], [1.246, 0.92, 14.83], [0.989, 9.273, 18.157], [6.155, 0.009, 23.981], [6.148, 2.355, 17.821], [10.328, 10.098, 19.674], [3.914, 0.452, 14.517], [7.16, 0.496, 17.507], [3.455, 0.738, 19.581], [3.043, 0.64, 16.234], [4.554, 0.614, 17.783], [7.904, 4.266, 23.088], [4.959, 9.648, 20.121], [6.435, 0.891, 21.676], [7.471, 5.48, 18.829], [4.078, 6.08, 16.456], [6.665, 2.705, 23.571], [9.296, 5.998, 23.1], [3.821, 0.893, 21.727], [4.022, 5.98, 23.612], [0.814, 6.001, 18.537], [2.697, 1.089, 23.374], [4.99, 2.391, 19.771], [7.989, 6.512, 14.153], [9.364, 5.214, 12.53], [8.898, 8.772, 12.691], [2.687, 2.612, 16.53], [5.391, 0.168, 11.114], [6.164, 9.51, 18.402], [9.609, 0.428, 12.828], [5.702, 6.176, 17.829], [2.544, 7.265, 15.977], [9.187, 7.447, 16.002], [2.362, 9.5, 19.823], [0.037, 6.86, 13.35], [2.212, 7.523, 18.096], [4.037, 4.027, 15.195], [2.633, 6.882, 14.012], [1.822, 6.576, 20.337], [10.253, 4.348, 17.936], [2.583, 1.307, 13.337], [5.73, 2.594, 15.614], [3.054, 3.157, 13.463], [0.724, 6.478, 16.321], [10.041, 1.768, 17.083]]}, "structure_after_r2SCAN": {"cell_angstrom": [10.5, 10.5, 29.0], "elements": "O O O Si O O O Si Si Si O O O O Si O O O O O O O O O O Si Si O O O Si Si O Si O O Si O O O Si Si Si O Si O O Si O O O O O O O O Si O Si O O Si Si O Si O Si Si O Si O O O Hf O O Hf O O Hf O O O Hf O O Hf Hf Hf O O Hf Hf O O O Hf Hf O O O O O O O Hf O Hf Hf Hf O O O O O O O Hf O O Hf O O Hf O Hf O O O Hf Hf O Hf O O O O O O O O Hf Hf O O Dy Dy O O Sn O Sn Sn Dy O O O Dy O O O Sn O O O O", "tags": "1001110110101101100000101001101011100010000010100111001000101100001101112212211111121222211122112122221221111212122211112211211111112121122221211111111111111111111111", "positions_angstrom": [[1.437, 8.08, 11.511], [8.244, 7.063, 5.019], [1.873, 1.411, 6.838], [2.21, 4.599, 10.6], [9.397, 9.735, 16.719], [2.501, 6.017, 9.857], [1.326, 9.439, 7.108], [7.004, 6.6, 10.53], [10.276, 2.884, 9.421], [7.905, 9.722, 8.315], [7.118, 3.873, 13.767], [9.821, 8.393, 6.297], [8.491, 7.046, 10.986], [1.208, 3.519, 9.892], [4.308, 3.884, 6.228], [9.576, 7.531, 17.933], [5.93, 2.524, 9.676], [9.495, 9.501, 8.644], [7.973, 9.884, 5.104], [5.726, 4.216, 5.504], [7.394, 2.097, 5.372], [3.8, 10.243, 7.333], [7.23, 3.293, 16.517], [7.485, 3.846, 7.421], [7.228, 5.788, 9.127], [7.238, 3.66, 5.808], [0.405, 1.994, 6.588], [9.795, 1.73, 10.412], [6.666, 5.498, 11.759], [1.698, 5.361, 7.574], [6.451, 1.113, 10.388], [2.68, 9.256, 7.955], [3.702, 3.9, 10.445], [2.491, 9.277, 11.13], [7.456, 1.663, 11.518], [7.784, 0.582, 7.434], [1.443, 4.853, 6.044], [3.001, 4.612, 5.533], [5.025, 5.406, 14.002], [8.394, 4.509, 5.029], [8.338, 4.94, 8.279], [3.43, 1.327, 7.228], [1.965, 6.646, 8.514], [0.536, 7.417, 8.57], [1.287, 6.829, 12.55], [4.382, 4.26, 7.832], [9.286, 4.21, 9.396], [0.031, 8.687, 7.7], [7.431, 8.528, 7.276], [2.466, 9.533, 9.528], [7.796, 1.521, 14.581], [1.337, 5.304, 11.844], [0.649, 3.451, 5.951], [0.347, 5.81, 5.24], [7.27, 10.308, 9.671], [4.195, 2.248, 6.14], [9.213, 5.822, 5.556], [9.158, 5.789, 7.182], [6.476, 5.361, 13.439], [9.852, 1.128, 5.708], [6.663, 9.032, 12.454], [6.92, 2.797, 14.988], [8.248, 0.815, 5.88], [3.086, 7.684, 7.895], [8.273, 8.459, 5.861], [10.147, 2.132, 7.983], [5.48, 9.069, 11.391], [4.515, 3.241, 9.18], [3.798, 1.894, 8.7], [9.051, 1.79, 11.874], [3.909, 8.748, 11.713], [5.923, 7.805, 10.346], [8.656, 0.858, 21.3], [4.733, 9.695, 22.001], [6.797, 7.512, 17.12], [3.459, 2.552, 23.198], [4.932, 6.016, 21.688], [7.411, 9.228, 19.077], [8.972, 7.772, 20.842], [3.331, 3.966, 19.113], [1.413, 0.558, 17.68], [4.341, 7.967, 17.666], [1.78, 9.132, 15.942], [2.352, 7.578, 22.944], [8.933, 9.066, 14.403], [0.564, 4.228, 21.505], [4.826, 2.482, 21.658], [7.286, 0.816, 22.836], [-0.105, 6.224, 21.488], [7.204, 2.176, 18.821], [9.797, 2.248, 19.266], [0.694, 2.626, 17.667], [2.112, 4.231, 22.807], [2.913, 9.533, 23.393], [8.424, 3.64, 21.021], [6.624, 6.813, 20.64], [9.994, 2.426, 21.765], [3.021, 7.7, 19.312], [5.532, 7.964, 22.49], [6.381, 5.803, 23.185], [3.318, 4.135, 21.162], [5.847, 4.201, 21.281], [9.543, 3.167, 12.515], [8.246, 9.336, 22.798], [0.658, 8.173, 22.035], [9.411, 0.464, 14.957], [1.993, 2.37, 19.334], [8.554, 0.646, 18.245], [8.375, 3.843, 18.938], [7.507, 7.437, 22.359], [1.804, 4.474, 17.956], [8.655, 2.485, 23.318], [1.892, 0.174, 11.666], [0.981, 2.561, 23.37], [1.083, 5.987, 23.249], [0.636, 0.569, 21.83], [4.233, 5.913, 19.336], [7.9, 7.172, 19.078], [9.349, 5.615, 19.642], [4.661, 4.047, 17.471], [9.744, 9.666, 21.236], [3.386, 7.605, 21.286], [0.868, 0.902, 14.608], [0.54, 9.169, 17.785], [5.67, -0.128, 23.576], [5.696, 2.206, 17.469], [9.894, 9.992, 19.293], [3.521, 0.534, 14.175], [6.715, 0.361, 17.132], [2.988, 0.613, 19.203], [2.643, 0.529, 15.893], [4.133, 0.468, 17.426], [7.418, 4.129, 22.683], [4.505, 9.493, 19.734], [5.949, 0.754, 21.271], [7.006, 5.367, 18.402], [3.613, 5.952, 16.145], [6.18, 2.568, 23.166], [8.811, 5.861, 22.695], [3.336, 0.756, 21.322], [3.537, 5.844, 23.207], [0.343, 5.874, 18.147], [2.212, 0.952, 22.969], [4.526, 2.261, 19.374], [7.731, 6.292, 13.969], [9.108, 5.247, 12.348], [8.791, 8.842, 12.317], [2.32, 2.512, 16.235], [5.24, 0.156, 10.893], [5.716, 9.374, 18.021], [9.482, 0.462, 12.695], [5.255, 6.057, 17.446], [2.118, 7.172, 15.672], [8.769, 7.416, 15.678], [1.913, 9.37, 19.434], [-0.246, 6.946, 13.055], [1.751, 7.407, 17.724], [3.669, 3.954, 14.965], [2.359, 6.872, 13.74], [1.346, 6.452, 19.944], [9.807, 4.217, 17.534], [2.116, 1.42, 13.105], [5.317, 2.471, 15.292], [2.598, 3.264, 13.157], [0.29, 6.378, 15.952], [9.59, 1.638, 16.749]]}, "notes_on_the_results": {"known_limit": "Where our DFT code holds a lanthanide's 4f shell in the core, it uses pslibrary's PAW files with an added f projector. That projector was set by agreement with VASP, so a repeat in VASP isn't wholly independent. "}, "run_times": ["melt and quench of 2 cells with the learned potential PET-MAD, 64 runs (166 atoms): 2,540 to 7,335 s each on 4 vCPUs (AMD EPYC, Intel Xeon).", "r²SCAN relaxation in our DFT code, 127 runs (166 atoms): 110 to 2,167 s each on 16 vCPUs (AMD EPYC, Intel Xeon).", "HSE06 single point in our DFT code, 3 runs (166 atoms): 571 to 743 s each on 16 vCPUs (AMD EPYC)."]}